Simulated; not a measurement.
{"formula": "Bi2Sb2S3", "space_group": "R-3m", "property": "lattice thermal conductivity", "of": {"temperature_K": 600}, "method": {"name": "the phonons' Boltzmann equation with three-phonon, four-phonon and isotope scattering but none by electrons, and wave-like tunnelling between branches, on forces from r²SCAN+rVV10", "program": "The DFT code, phono3py 4.13 and FourPhonon 1.3, with our own scripts for the force constants", "known_error": "In our tests near 300 K, some in PBEsol, crystals that were too anharmonic for this method or had imaginary modes came out at 0.3 to 4 times the measured value."}, "notes": ["The crystal is taken as perfectly ordered, and any mixing of its elements on one kind of site, as in a solid solution, would usually lower the conductivity, and greatly if their masses differ widely.", "The supercells' electrons are smeared by 0.2 eV, which weakens any anomaly that comes from the Fermi surface.", "Wavevectors q are in the reciprocal axes of the conventional cell.", "The vibrations are calculated without spin–orbit coupling, which can shift them with such heavy atoms.", "The remaining notes are on the crystal's structure and ground state.", "The ground state's two gaps alone don't show whether spin–orbit coupling has inverted the bands."], "caution": "Some of these results are doubtful; see the notes after them.", "values": {"conductivity_W_per_m_K": null}, "structure": {"cell": {"a": 4.106, "c": 39.88}, "sites": [["Bi", "6c", 0, 0, 0.2882], ["Sb", "6c", 0, 0, 0.1467], ["S", "3a", 0, 0, 0], ["S", "6c", 0, 0, 0.4135]], "relaxed_in": "r²SCAN+rVV10", "starting_structure": "a calculated one, made by putting other elements into a structure from the Materials Project or the Crystallography Open Database and relaxing it with the learned potential PET-OMat"}, "ground_state": {"method": "r²SCAN+rVV10", "program": "dft", "energy_above_hull_meV_per_atom": 36, "magnetic_order": "none"}, "notes_on_the_results": {"notes": ["The conductivity isn't settled, since at 600 K the calculated widths of its phonons are on average 8.1% of their frequencies, and we trust this perturbation theory only up to 8%. The fitted force constants give no imaginary phonon.", "The solution itself came to 1.17 W/(m K), as a mean over directions. That and the figures below may be far off, and count as no values. In our tests, crystals that were too anharmonic mostly came out at 0.4 to 0.9 times their measured conductivities, but CuI at 4 times. The force constants were fitted to the forces in 114 randomly displaced supercells, without the long-range forces of Born charges, which need a gap.", "By direction, the solution came to 1.59 W/(m K) in the plane of a and b, and 0.34 along c. The lowest isn't settled, since much of it is tunnelling between modes, which this method overestimates across weakly bound layers or chains.", "In r²SCAN+rVV10 the crystal has no gap, or one of under 0.1 eV. Heat that electrons carry, which is most of a good metal's, is left out, and so is their scattering of phonons. In our test, InAs, InSb and black phosphorus, whose calculated gaps are under 0.1 eV, came within 13% of their measured conductivities. Cu, TiC and θ-TaN came within 15% of the lattice's part in published calculations that have that scattering, but W was 4 times as high. Al was about 2 to 3.5 times as high as published even without it. TiN, HfN, TaC and NbC, which were checked for their high values, were 4 to 9 times as high as published lattice parts.", "The heat capacity is 1.48 MJ/(m³ K). In displacements as large as classical thermal motion's, the cubic forces are 28% of the harmonic ones. The strongest bonds set that figure, which says little of a loosely held atom. Over all the modes, most of which carry little heat, the phonons' widths are on average 8.1% of their frequencies. Four-phonon collisions make 22% of the scattering of those that carry the heat.", "Half of the heat is carried by phonons below 42 cm⁻¹, and nine tenths below 131, in a spectrum that reaches 248. Half is carried by free paths of over 7.2 nm, in modes that hold 4.4% of the heat capacity. Half is carried by phonons that are faster than 1.4 km/s, and half by those that live longer than 5.2 ps. These medians follow whichever modes still carry the heat, so more scattering can raise them.", "By frequency, in steps of 20 cm⁻¹ from zero, the shares of the heat are 18, 31, 24, 13, 2, 1, 2, 2 and 4%, with 3% above 180. By branch, counted from the lowest at each wavevector, the first 6 carry 23, 15, 12, 5, 8 and 11%, and the other 15 together 25%.", "These are the 8 modes with the largest shares of the heat on this mesh of 1,521 wavevectors, each with its number of equivalent wavevectors, its frequency, speed and lifetime, and their joint share: branch 3 at q = (0, 1/13, 1/3), ×6, 25 cm⁻¹, 3.4 km/s, 10 ps, 2.0%; branch 2 at q = (1/13, 0, 1/3), ×6, 13 cm⁻¹, 1.8 km/s, 32 ps, 1.8%; branch 3 at q = (1/13, 0, 0), ×6, 26 cm⁻¹, 3.3 km/s, 8.6 ps, 1.8%; branch 2 at q = (1/13, 0, 0), ×6, 14 cm⁻¹, 2.0 km/s, 20 ps, 1.6%; branch 1 at q = (1/13, 0, 0), ×6, 11 cm⁻¹, 1.8 km/s, 21 ps, 1.4%; branch 1 at q = (1/13, 0, 1/3), ×6, 10 cm⁻¹, 1.5 km/s, 29 ps, 1.3%; branch 2 at q = (1/13, 0, 2/3), ×6, 13 cm⁻¹, 1.5 km/s, 35 ps, 1.0%; branch 6 at q = (1/13, 1/13, 1/3), ×12, 45 cm⁻¹, 2.6 km/s, 6.1 ps, 1.0%. The modes nearest Γ also stand for the longer waves that the mesh misses, so their shares, and those of the lowest frequencies, depend on the mesh. The four-phonon rates are sampled at random, so the lifetime and share of a mode that is scattered mostly that way can be far off.", "It would be 36% higher without four-phonon scattering, the same with one isotope of each element, and 5% lower by relaxation times, which treat every collision as resisting the flow. Tunnelling between modes gives 19% of it, or 0.23 W/(m K), which is left out of the shares of the heat above. Our own correction for the longest sound waves, which phono3py's mesh samples poorly, gives 4% of the conductivity. In grains of 100 nm, whose walls scatter every phonon, it is 1.06 W/(m K), or 91% as much. Of the heat in those grains, tunnelling aside, half is carried below 45 cm⁻¹ and nine tenths below 138, and the lowest three branches carry 47%. Tunnelling isn't calculated again for the mean values without four-phonon scattering, with one isotope of each element and in grains, but is held at 0.23 W/(m K).", "By the fitted force constants, the lowest optical mode at Γ is 27 cm⁻¹, moving the atoms mostly perpendicular to c, with 67% of its kinetic energy on Sb and 32% on Bi; and the lowest mode of the waves that double the cell, at q = (0, 0, 3/2), is 16 cm⁻¹, moving the atoms mostly perpendicular to c, with 87% of its kinetic energy on Bi and 13% on S. Under 40 cm⁻¹ the fit can be off by tens of cm⁻¹, and can hide a weak instability.", "At 600 K its phonons are strongly damped. Heat then also shifts their frequencies, which is left out, and can change the value by a third or more.", "A separate calculation of its harmonic spectrum, by frozen waves, found no imaginary mode at its own wavevectors.", "The remaining notes are on the crystal's structure and ground state.", "The crystal's relaxation moved far from the starting structure.", "The ground state's bands, in r²SCAN+rVV10, touch or overlap only slightly, and that functional can close a real gap."]}, "run_times": {"this_property": ["Drawing of randomly displaced supercells: 1 s on 4 vCPUs (AMD EPYC).", "r²SCAN+rVV10 single point, 118 runs: from 11 s (21 atoms, 32 k-points) to 49 s (35 atoms, 54 k-points) on 16 vCPUs (AMD EPYC), summing to 39 min.", "phono3py and FourPhonon, phonon Boltzmann transport with three-phonon scattering and randomly sampled four-phonon processes, after a fit of force constants to given forces (7 atoms, 1,521 three-phonon q-points): 4.2 min on 16 vCPUs (AMD EPYC).", "Together these used 11 vCPU-hours."]}}